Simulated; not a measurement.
{"film": "amorphous Ga₂O₃", "defect": "one H in an oxygen vacancy", "method": "Plane-wave PAW DFT in VASP 6.6.1, with the potentials In_d, Ga_d_GW, Zn, O and H, at 450 eV, in a periodic amorphous cell of about 72 metal atoms, made self-consistent at the one k-point (¼, ¼, ¼). Each run begins with a rough one in PBEsol, which in a charged cell gives a BRMIX warning, as it starts from neutral atoms. Every run is a single point at a structure that r²SCAN relaxed in our DFT code, in a cell that a learned potential had quenched. A defect's structure is a minimum from a search about one site. It needn't be the lowest there, nor its charge the stable one. The cell has one defect for about 100 O, and a uniform background cancels any charge. Its O are matched to the perfect film's by the least movement, which also names any vacant site, and a distance from the defect is from the nearest of that site and its H. r²SCAN and LAK are meta-GGAs, and HSE06 is a screened hybrid. A quadrupole coupling, as NMR sees it, is C_Q = eQV_zz/h, where V_zz is the largest principal value in size of the electric field gradient at the nucleus, with the atoms at rest and no spin. η is that tensor's asymmetry, from 0 to 1, and near 1 the sign of C_Q means little. Q is 2.85783 for ²H, −25.58 for ¹⁷O, 772 for ¹¹⁵In, 107 for ⁷¹Ga and 122 for ⁶⁷Zn, in mb (Pyykkö, Mol. Phys. 116, 1328, 2018), the last good to 8%. The cores are frozen, so their polarisation is left out. The atoms described are any H, any hydroxyl's O, the nearest metal to any H on metal and, where electrons are trapped, the nearby metal or pair of metals whose spheres gain most s electrons in r²SCAN. Beside an H, those must also match the metals that hold the electrons in our DFT code. If that leaves no O or no metal, the most changed one is added, which is that within 4 Å whose 1s level the defect moves most, up or down. In, Ga and Zn count as bonded to O within 2.65, 2.35 and 2.5 Å, and to H within 2.45, 2.2 and 2.25, and H to O within 1.3.", "film's_making": "The film is modelled by 8 cubic, periodic and stoichiometric cells of 180 atoms, with no surface and no hydrogen of their own. A learned potential cooled each from a melt, at 10 K/ps from 1,900 to 700 K, at no pressure. r²SCAN relaxed the cells to zero pressure, though a cube keeps a shear stress of about 1 GPa, and aged them: it put a vacancy (neutral, and +2) or a proton at each O, or a hydride beside each metal atom, relaxed, undid that and relaxed again, and kept any form that was over 0.04 eV lower with no O–O or metal–metal bond. A wider search can still find lower ones. A sputtered or ALD film isn't made so, and its structure may differ.", "known_errors": "Against PySCF's r²SCAN with all electrons in 11 small molecules, the gradients at In, Ga and Zn were on average 10 to 12% too small with the usual potentials, and 2 to 4% with semicore ones, which free the next s and p shells. With either they were about 4% too small at O, and 3% too large at H. In four cells of amorphous InGaZnO₄, semicore potentials raised In's by 10%, Ga's by 9% and Zn's by 4%. No value here is corrected for that. In five defects' cells with the usual potentials, a cutoff of 600 eV or four k-points moved an element's in r²SCAN by under 1% on average. No larger cell was tried, and no second code has repeated a film.", "lab_check": "Against seven measured couplings of Zn, Ga and O in crystalline oxides and hydroxides, r²SCAN's median miss was 20%, which misses our bar of 15%, LAK's 20% and HSE06's 18%. r²SCAN's were 20 to 26% too small at three Ga, 43% at the one Zn, and up to 17% too large at three O. With semicore potentials, which we tried afterwards, its median miss was 18%. We found none at In or H, or in a film.", "series": "Quadrupole couplings: single H atoms in oxygen vacancies in amorphous Ga₂O₃", "cell": {"name": "cell 2, site 148", "atoms_with_no_defect": "Ga72 O108", "side_Å": 12.88, "film's_density_g/cm³": 5.26}, "charge": "+1", "hydrogen_is": "H on metal", "metals_about_the_vacant_site_in_the_perfect_film": "Ga3", "atoms_within_4_Å_of_the_defect_or_described_below,_by_their_numbers_in_this_cell,_xyz_in_Å": "the vacant site: 0.11 0.02 -0.13; H 179: 0.00 0.00 0.00; Ga 19: -0.05 1.71 -0.07; Ga 39: -0.35 -1.01 1.41; O 150: 1.67 1.79 -1.02; Ga 20: 2.20 0.07 -1.57; O 73: -0.58 0.61 2.52; O 105: -2.00 1.69 0.48; O 157: 1.58 -1.82 -1.37; O 148: 1.34 -1.51 1.83; O 143: -0.83 2.19 -1.77; O 93: 0.83 0.09 -2.99; O 113: -0.83 -2.84 0.37; O 131: -2.18 -1.14 1.74; Ga 14: 0.21 -1.75 -2.62; O 124: 0.40 2.86 1.29; Ga 58: -2.82 0.63 1.75; O 109: 3.49 -0.20 -0.28; Ga 24: 3.12 -0.54 1.52; O 95: 2.34 1.06 2.35; Ga 35: -2.69 1.94 -1.17; Ga 0: 0.80 1.90 2.90; O 144: -1.56 -2.14 -2.46; Ga 2: -2.21 -2.92 -0.88; Ga 23: 0.10 1.94 -3.56", "nuclei": [{"nucleus": "²H of atom 179", "is": "an H on metal", "neighbours_(and_how_many_O_each_metal_has)": "Ga at 1.71 Å (4 O), Ga at 1.77 Å (4 O); nearest O at 2.65 and 2.66 Å", "C_Q_MHz": {"r²SCAN": 0.063, "LAK": 0.065, "HSE06": 0.065}, "η": {"r²SCAN": 0.38, "LAK": 0.38, "HSE06": 0.37}}, {"nucleus": "¹⁷O of atom 150", "is": "the most changed O within 4 Å", "neighbours_(and_how_many_O_each_metal_has)": "Ga at 1.88 Å (4 O), Ga at 1.88 Å (4 O), Ga at 1.97 Å (4 O)", "from_the_defect_Å": 2.52, "in_the_perfect_film": "Ga at 1.83 Å (4 O), Ga at 1.90 Å (5 O), Ga at 1.99 Å (5 O)", "moved_from_there_Å": 0.17, "in_the_perfect_film_in_r²SCAN": {"C_Q_MHz": 5.65, "η": 0.59}, "C_Q_MHz": {"r²SCAN": 6.88, "LAK": 6.57, "HSE06": 6.99}, "η": {"r²SCAN": 0.26, "LAK": 0.25, "HSE06": 0.27}}, {"nucleus": "⁷¹Ga of atom 19", "is": "the nearest metal to an H on metal", "neighbours": "O at 1.84, 1.92, 1.97 and 2.02 Å; H at 1.71 Å; nearest metal Ga at 2.87 Å", "from_the_defect_Å": 1.7, "in_the_perfect_film": "O at 1.83, 1.86, 1.94, 1.99 and 2.02 Å; nearest metal Ga at 2.80 Å", "moved_from_there_Å": 0.16, "in_the_perfect_film_in_r²SCAN": {"C_Q_MHz": -16.5, "η": 0.37}, "C_Q_MHz": {"r²SCAN": 14.2, "LAK": -14.2, "HSE06": 14.6}, "η": {"r²SCAN": 0.97, "LAK": 0.99, "HSE06": 0.97}}], "other_atoms_within_4_Å": {"columns": "the atom (and its neighbours), its distance from the defect in Å, C_Q in MHz in the perfect film in r²SCAN, the same here in r²SCAN, LAK and HSE06, and η here in r²SCAN", "rows": ["Ga 39 (4 O and 1 H, was 5 O) 1.77 -21.3 -32.1 -32.2 -33.5 0.57", "Ga 20 (4 O, was 5 O) 2.54 20.0 46.2 46.4 47.2 0.30", "O 73 (Ga3) 2.66 3.36 3.58 3.37 3.71 0.52", "O 105 (Ga3) 2.66 4.61 4.68 4.30 4.87 0.52", "O 157 (Ga3) 2.67 4.81 4.89 4.69 4.95 0.66", "O 148 (Ga3) 2.73 5.79 6.14 5.72 6.34 0.45", "O 143 (Ga4) 2.87 -1.97 -1.85 -1.75 -1.91 0.31", "O 93 (Ga4) 2.95 2.99 2.55 2.45 2.63 0.10", "O 113 (Ga3) 2.99 6.47 6.61 6.29 6.74 0.33", "O 131 (Ga3) 3.01 5.65 5.60 5.36 5.69 0.14", "Ga 14 (4 O) 3.06 24.1 27.4 27.5 28.5 0.53", "O 124 (Ga3) 3.16 5.90 6.01 5.62 6.20 0.21", "Ga 58 (4 O) 3.38 -11.5 -11.8 -11.7 -12.0 0.91", "O 109 (Ga3) 3.39 5.96 5.77 5.42 5.97 0.44", "Ga 24 (5 O) 3.48 -15.4 -14.7 -14.7 -15.2 0.34", "O 95 (Ga3) 3.48 5.81 5.86 5.43 6.09 0.33", "Ga 35 (4 O) 3.52 35.0 34.8 34.8 36.1 0.28", "Ga 0 (5 O) 3.56 12.3 -12.3 -12.4 -12.8 0.83", "O 144 (Ga3) 3.59 5.92 5.80 5.37 6.03 0.32", "Ga 2 (4 O) 3.77 5.4 -5.3 -5.3 -5.7 0.70", "Ga 23 (5 O) 3.93 11.9 -12.5 -12.5 -12.9 0.54"]}, "run_times": ["r²SCAN ground state, with core levels and field gradients, in VASP, 2 runs (180 atoms): 594 to 786 s each on 16 vCPUs (AMD EPYC).", "LAK ground state, with core levels and field gradients, in VASP (180 atoms): 912 s on 16 vCPUs (AMD EPYC).", "HSE06 ground state, with core levels and field gradients, in VASP (180 atoms): 2,270 s on 16 vCPUs (Intel Xeon)."]}